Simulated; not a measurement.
{"material": "amorphous Si₅₁Al₄₉ oxynitride with 47% N", "family": "silicate glasses and oxynitrides", "design": {"base": "Si", "second": "Al", "second_percent": 49, "third": null, "third_percent": 0, "fourth": null, "fourth_percent": 0, "nitrogen": 47}, "nominal_atomic_percent": {"Al": 20.24, "N": 27.59, "O": 31.11, "Si": 21.07}, "method": "The learned potential PET-MAD-S 1.6 cooled 6 melts of about 102 atoms (starting temperature 3900 to 4100 K) at 85 to 90 K/ps, with its pressure corrected to DFT's, to 45% of their starting temperature, and then to 300 K in a few ps. r²SCAN+rVV10 then relaxed each glass's atoms and volume at 0 K. Springs kept the hot anions from pairing. So fast a quench leaves more disorder than a real glass has, and the composition may really crystallise or unmix. VASP then calculated the cells in r²SCAN+rVV10 at one k-point, without spin. A cell counts as relaxed if no force is over 0.15 eV/Å. A learned potential proposes how the ions follow a strain or a field, and directions in which it slides are pinned. That can leave one cell's modulus a fifth too high. The moduli are Voigt's averages, an upper bound. Neighbours are counted within 1.32 times the cation's usual distance to its three nearest anions, and their means are over the cations. The mean bond length averages each kind of bond's median. The formation energy is from the elements' crystals and molecules, whose runs had their own cutoff and k-meshes, with no correction. The electrons' responses are plain r²SCAN's. The spectrum is of independent electrons on a finer mesh, with the empty bands raised by HSE06's shift. Tauc's line is fitted where α is 30,000 to 200,000 per cm, and no gap is given where it ends well below the cells' lowest transitions. The index is at 633 nm, from ε∞ in a finite field, with that spectrum's dispersion.", "check_against_measurements": {"summary": "Against measurements on dense films and bulk glasses of oxides and oxynitrides, this method's mean error, and its root-mean-square error in a change, were: density 1% low and 5% (45 cases); Young's modulus 18% low and 21% (29 cases); index 1% high and 3% (34 cases); dielectric constant κ 3% low and 37% (76 cases); Tauc gap 13% low and 23% (31 cases, and 1 with no value). Over amorphous materials of all sorts, they were 1% high and 2% for 50 bond lengths, and 1% high and 13% for 53 coordination numbers. No formation energy or thermal conductivity was compared.", "properties": {"density": {"bar": "met", "least_change_taken_as_resolved": "12%"}, "Young's modulus": {"bar": "missed, with an error in a change of 21% (23% among films), against a bar of 11% and 64% for predicting no change", "least_change_taken_as_resolved": "26%"}, "refractive index": {"bar": "missed, with an error in a change of 4.1% among films, against a bar of 3.5% and 19% for predicting no change", "least_change_taken_as_resolved": "7%"}, "dielectric constant κ": {"bar": "missed, with an error in a change of 37% (45% among films), against a bar of 15% and 90% for predicting no change", "least_change_taken_as_resolved": "57%"}, "Tauc gap": {"bar": "missed, with an error in a change of 23%, against a bar of 9% and 39% for predicting no change", "least_change_taken_as_resolved": "26%"}, "mean bond length": {"bar": "missed, with an error in a change of 2.7% among films, against a bar of 2% and 22% for predicting no change", "least_change_taken_as_resolved": "4%"}, "mean coordination number": {"bar": "missed, with an error in a change of 13% (15% among films), against a bar of 10% and 69% for predicting no change", "least_change_taken_as_resolved": "17%"}}}, "density_g_per_cm3": {"mean": 2.973, "standard_error": 0.027, "cells": 6}, "youngs_modulus_gpa": {"mean": 180.168, "standard_error": 5.658, "cells": 6}, "refractive_index": {"mean": 1.818, "standard_error": 0.007, "cells": 4}, "static_dielectric_constant": {"mean": 8.341, "standard_error": 0.205, "cells": 4}, "tauc_gap_ev": {"mean": 5.332, "standard_error": 0.093, "cells": 4}, "mean_coordination": {"mean": 4.193, "standard_error": 0.015, "cells": 6}, "mean_bond_length_angstrom": {"mean": 1.777, "standard_error": 0.003, "cells": 6}, "formation_energy_ev_per_atom": {"mean": -2.118, "standard_error": 0.004, "cells": 6}, "reuss_lower_bound_on_youngs_modulus_gpa": 172.598, "neighbours": {"Al": {"N": {"number": 2.048, "median_distance_angstrom": 1.895}, "O": {"number": 2.347, "median_distance_angstrom": 1.822}}, "N": {"Al": {"number": 1.494, "median_distance_angstrom": 1.895}, "Si": {"number": 1.824, "median_distance_angstrom": 1.723}}, "O": {"Al": {"number": 1.524, "median_distance_angstrom": 1.822}, "Si": {"number": 1.099, "median_distance_angstrom": 1.65}}, "Si": {"N": {"number": 2.385, "median_distance_angstrom": 1.723}, "O": {"number": 1.615, "median_distance_angstrom": 1.65}}}, "spectrum": {"note": "Near and below the gap it includes the defect states that so fast a quench leaves.", "photon_energy_ev": [4.3, 4.8, 5.3, 5.8, 6.3, 6.8, 7.3, 7.8, 8.3], "epsilon_2": [0.002, 0.017, 0.07, 0.172, 0.353, 0.74, 1.265, 1.668, 2.164]}, "notes_on_the_results": {"remarks": ["HSE06's highest filled and lowest empty levels at Γ, which may be a defect's, lie 4.11, 4.27, 4.58, 4.87 eV apart in the cells. It puts the six levels on each side of the gap 0.93 eV further apart, on average, than r²SCAN does.", "Tauc's line is fitted to the cells' mean r²SCAN spectrum of independent electrons, raised by that much, where α is 30,000 to 200,000 cm⁻¹. α first reaches 10,000 cm⁻¹ at 5.40 eV and 100,000 cm⁻¹ at 6.70 eV.", "The cells' own indices are 1.827, 1.807, 1.806, 1.834, and those cells' mean density is 2.956 g/cm³."]}, "run_times": ["melt and quench on the learned potential PET-MAD-S 1.6 (with VASP's single points, to correct its pressure), 6 runs (99 to 104 atoms): 5,234 to 5,601 s each on 4 vCPUs (Intel Xeon).", "r²SCAN+rVV10 relaxation in VASP, 6 runs (99 to 104 atoms): 271 to 481 s each on 16 vCPUs (AMD EPYC).", "r²SCAN response to a field in VASP, 4 runs (99 to 104 atoms): 758 to 965 s each on 16 vCPUs (AMD EPYC).", "r²SCAN+rVV10 force constants in VASP, 4 runs (99 to 104 atoms): 463 to 754 s each on 16 vCPUs (AMD EPYC, Intel Xeon).", "r²SCAN+rVV10 elastic constants in VASP, 6 runs (99 to 104 atoms): 700 to 1,622 s each on 16 vCPUs (AMD EPYC).", "HSE06 levels in VASP, 4 runs (99 to 104 atoms): 129 to 225 s each on 16 vCPUs (AMD EPYC).", "r²SCAN optical spectrum in VASP, 4 runs (99 to 104 atoms): 483 to 590 s each on 16 vCPUs (AMD EPYC)."]}